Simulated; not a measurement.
{"material": "amorphous Sc₀.₇Mg₀.₃O₀.₈₂N₀.₃₅ on GaN", "family": "amorphous insulators on GaN and silicon carbide", "design": {"channel": "GaN", "host": "Sc", "guest": "Mg", "share": 0.3, "nitrogen": 0.3}, "what": "one cell of amorphous Sc₀.₇Mg₀.₃O₀.₈₂N₀.₃₅", "formula": "Mg16Sc37N19O43", "method": "Quenched from the melt with the learned potential PET-MAD, which also gave the vibrations, and relaxed with its cell in r²SCAN (our DFT code). The gap with vibrations is from one snapshot, so its difference from the gap at rest is noisy. A gap is at Γ. It passes over one filled level for every 20 anions, and up to as many empty ones that are spread over fewer than ten atoms. Our DFT code is version 0.2.0, and VASP is version 6.6.1, in our patched build r10. PET-MAD gives forces in two ways, as the gradient of its energy and by a quicker direct prediction, which needn't agree with it. This cell was quenched with the gradient, and the glasses in the method's own check against measurements with the direct forces. The optical permittivity is from r²SCAN in VASP.", "check_against_measurements": {"summary": "Barriers for holes were compared with 18 photoemission values from three groups, mostly of simple oxides on GaN. A change of insulator within one group's values was 0.63 eV off, against 1.03 eV for predicting no change, but among the metal oxides alone it was hardly better than predicting no change. Barriers for electrons failed the same check (1.6 eV off, no better than no change), and oxynitrides, the interface's own dipole and the other properties are unchecked.", "properties": {"barrier for holes": {"bar": "missed, with an error in a change of 0.63 eV, where 0.5 was allowed and predicting no change gives 1.03", "least_change_taken_as_resolved": "0.65 eV"}}, "failed": {"barrier for electrons": "an error in a change of 1.63 eV, against a bar of 0.50 and 1.60 for predicting no change"}}, "known_limit": "Against 12 measured cases on GaN and SiC, ten of this method's conduction edges were within about 0.8 eV, as often high as low. MgO's was about 3 eV too low, and that of an oxide of Al and Ti 1.5 eV too high. So a change in the barrier for electrons between insulators was no better than predicting none.", "caveats": ["By our own rule, a cell is partly crystallised if its cations' strongest Bragg peak is over half a perfect crystal's. Glassy ones have 0.15 to 0.4 of it, and some lie between.", "The hybrid's gaps of these glasses can miss those of real films by about 2 eV either way. Silica's is 9.9 eV against a measured 8.9 (Afanas'ev and Stesmans, 2000), and MgO's barriers on GaN are 2.3 eV for holes and 0.1 for electrons, against a measured 1.2 and 2.8 (Supardan and colleagues, 2019)."], "quench_ps": 13.8, "partly_crystallised": false, "density_g_cm3": 3.457, "optical_permittivity_zz": 4.667, "gap_ev": {"r2scan": 3.164, "hse06": 3.975, "dielectric_dependent_pbe0": 4.43, "dielectric_dependent_pbe0_with_vibrations": 4.11}, "cations": {"Mg": {"anions_around": 4.5, "median_bond_angstrom": 2.053}, "Sc": {"anions_around": 5.486, "median_bond_angstrom": 2.14}}, "largest_force_left_ev_angstrom": 0.016, "structure_from_learned_potential": {"lattice_angstrom": [[11.347, 0.0, 0.0], [0.0, 11.347, 0.0], [0.0, 0.0, 11.347]], "sites_fractional": [["N", 0.9247, 0.2604, 0.6348], ["Mg", 0.1598, 0.5895, 0.1293], ["N", 0.5254, 0.3062, 0.9993], ["N", 0.8474, 0.7504, 0.5736], ["Sc", 0.8552, 0.3872, 0.7583], ["O", 0.9337, 0.989, 0.495], ["Sc", 0.8566, 0.0155, 0.162], ["Sc", 0.7047, 0.5566, 0.1807], ["Sc", 0.4515, 0.8963, 0.7554], ["Sc", 0.4428, 0.6819, 0.2438], ["O", 0.3651, 0.642, 0.4096], ["Sc", 0.8891, 0.5368, 0.9785], ["O", 0.9998, 0.5048, 0.1492], ["Sc", 0.7175, 0.7711, 0.9951], ["O", 0.607, 0.7044, 0.5898], ["Sc", 0.6574, 0.1648, 0.3424], ["Mg", 0.8337, 0.8813, 0.4011], ["Sc", 0.6193, 0.4555, 0.9236], ["N", 0.1377, 0.1539, 0.8478], ["Sc", 0.9702, 0.8443, 0.9212], ["N", 0.0117, 0.4562, 0.8376], ["N", 0.3312, 0.7703, 0.8429], ["Sc", 0.5698, 0.8644, 0.5166], ["O", 0.7646, 0.4812, 0.6132], ["O", 0.1693, 0.3703, 0.3268], ["Sc", 0.7493, 0.6763, 0.7067], ["O", 0.2304, 0.5157, 0.9937], ["N", 0.2635, 0.5766, 0.6607], ["Sc", 0.9606, 0.874, 0.6338], ["O", 0.2811, 0.2863, 0.0876], ["Sc", 0.357, 0.4139, 0.6272], ["Sc", 0.4366, 0.1928, 0.1463], ["N", 0.6768, 0.2437, 0.5071], ["O", 0.118, 0.1635, 0.4089], ["O", 0.5478, 0.0343, 0.4156], ["O", 0.5047, 0.5032, 0.6544], ["O", 0.9464, 0.8671, 0.2623], ["Mg", 0.0586, 0.0094, 0.3752], ["Sc", 0.4644, 0.7216, 0.9703], ["N", 0.3392, 0.7499, 0.1129], ["Sc", 0.3401, 0.9349, 0.1826], ["Sc", 0.7209, 0.2354, 0.982], ["Sc", 0.896, 0.3286, 0.1551], ["N", 0.1984, 0.3092, 0.594], ["Mg", 0.7231, 0.655, 0.452], ["Mg", 0.0654, 0.1049, 0.0238], ["Sc", 0.0419, 0.2913, 0.5007], ["O", 0.3463, 0.1049, 0.5454], ["O", 0.465, 0.2612, 0.6859], ["Sc", 0.1189, 0.4613, 0.6818], ["N", 0.6696, 0.5049, 0.3554], ["Mg", 0.2891, 0.4953, 0.3539], ["O", 0.5814, 0.6743, 0.1143], ["O", 0.6728, 0.3346, 0.8031], ["Sc", 0.6043, 0.9249, 0.2575], ["Mg", 0.8267, 0.1182, 0.5686], ["O", 0.8706, 0.2469, 0.8855], ["O", 0.273, 0.3731, 0.8074], ["O", 0.935, 0.9942, 0.9964], ["O", 0.9142, 0.3407, 0.3383], ["Mg", 0.3475, 0.9608, 0.4407], ["Mg", 0.2191, 0.763, 0.6845], ["O", 0.1482, 0.6208, 0.3018], ["Mg", 0.0952, 0.9046, 0.1744], ["Sc", 0.2713, 0.2063, 0.7259], ["N", 0.8219, 0.8023, 0.8375], ["N", 0.5761, 0.8425, 0.8901], ["N", 0.8232, 0.6646, 0.0913], ["O", 0.0468, 0.2727, 0.0779], ["Sc", 0.385, 0.4268, 0.0517], ["O", 0.8977, 0.615, 0.36], ["Sc", 0.2848, 0.2298, 0.4405], ["O", 0.6478, 0.0944, 0.8957], ["Sc", 0.946, 0.6965, 0.2079], ["Mg", 0.5179, 0.4134, 0.3362], ["N", 0.3891, 0.8368, 0.5825], ["Sc", 0.1404, 0.3575, 0.9399], ["Sc", 0.6147, 0.372, 0.6437], ["O", 0.1016, 0.7732, 0.5495], ["O", 0.7583, 0.5561, 0.8502], ["Sc", 0.221, 0.9965, 0.864], ["O", 0.3905, 0.3819, 0.4512], ["Mg", 0.5802, 0.9829, 0.0048], ["Mg", 0.2126, 0.7462, 0.4105], ["O", 0.095, 0.8678, 0.7923], ["Mg", 0.3114, 0.5607, 0.8372], ["N", 0.5994, 0.9789, 0.656], ["Mg", 0.5103, 0.199, 0.8479], ["O", 0.0391, 0.0725, 0.2022], ["O", 0.027, 0.4828, 0.5209], ["N", 0.2042, 0.9591, 0.0371], ["O", 0.2036, 0.9063, 0.3293], ["Sc", 0.0295, 0.4867, 0.3306], ["O", 0.8677, 0.0209, 0.7148], ["O", 0.3101, 0.1386, 0.2749], ["Sc", 0.2212, 0.7831, 0.987], ["O", 0.7928, 0.1835, 0.1384], ["O", 0.678, 0.8046, 0.3751], ["O", 0.4645, 0.5469, 0.9263], ["N", 0.7641, 0.4224, 0.0582], ["Sc", 0.9658, 0.1543, 0.7783], ["O", 0.7581, 0.0215, 0.3132], ["N", 0.4893, 0.0221, 0.1424], ["Mg", 0.9796, 0.6513, 0.5141], ["O", 0.4068, 0.4971, 0.2171], ["O", 0.5426, 0.2632, 0.2637], ["Sc", 0.5265, 0.1224, 0.5731], ["O", 0.3794, 0.0619, 0.8084], ["Sc", 0.1598, 0.2218, 0.2216], ["O", 0.4449, 0.8517, 0.3134], ["Sc", 0.7166, 0.959, 0.7919], ["O", 0.0645, 0.7416, 0.0675], ["Sc", 0.4271, 0.6552, 0.5773], ["Sc", 0.7832, 0.4021, 0.4516], ["O", 0.7136, 0.9136, 0.1026]]}, "structure_after_r2scan": {"lattice_angstrom": [[11.57, 0.327, 0.079], [0.327, 11.369, 0.038], [0.079, 0.038, 10.99]], "sites_fractional": [["N", 0.9258, 0.2533, 0.6448], ["Mg", 0.1696, 0.5851, 0.1293], ["N", 0.5292, 0.3067, 0.0094], ["N", 0.8361, 0.748, 0.5579], ["Sc", 0.8649, 0.3826, 0.7616], ["O", 0.9272, 0.9833, 0.4983], ["Sc", 0.8514, 0.005, 0.1534], ["Sc", 0.7349, 0.5701, 0.2041], ["Sc", 0.4449, 0.8968, 0.7474], ["Sc", 0.4555, 0.6803, 0.2516], ["O", 0.3591, 0.644, 0.409], ["Sc", 0.9063, 0.5362, 0.9797], ["O", 0.016, 0.5106, 0.1338], ["Sc", 0.7257, 0.758, 0.9725], ["O", 0.5943, 0.7075, 0.5857], ["Sc", 0.6694, 0.169, 0.33], ["Mg", 0.8271, 0.8767, 0.404], ["Sc", 0.6337, 0.4764, 0.9522], ["N", 0.1274, 0.1461, 0.8427], ["Sc", 0.9649, 0.8266, 0.9287], ["N", 0.0165, 0.4576, 0.8334], ["N", 0.337, 0.7701, 0.8459], ["Sc", 0.5484, 0.863, 0.4958], ["O", 0.7663, 0.483, 0.617], ["O", 0.1734, 0.3663, 0.3239], ["Sc", 0.7418, 0.6799, 0.7018], ["O", 0.236, 0.5138, 0.984], ["N", 0.2676, 0.5725, 0.6703], ["Sc", 0.9412, 0.8612, 0.6444], ["O", 0.2831, 0.2886, 0.0909], ["Sc", 0.363, 0.4039, 0.6444], ["Sc", 0.4361, 0.1936, 0.1538], ["N", 0.6908, 0.2461, 0.5016], ["O", 0.1212, 0.1624, 0.4199], ["O", 0.5599, 0.0411, 0.4032], ["O", 0.5032, 0.4987, 0.6483], ["O", 0.9479, 0.8666, 0.2625], ["Mg", 0.0474, 0.0179, 0.3825], ["Sc", 0.4767, 0.7231, 0.969], ["N", 0.362, 0.7582, 0.119], ["Sc", 0.3451, 0.9449, 0.1915], ["Sc", 0.6998, 0.2297, 0.9702], ["Sc", 0.8891, 0.3048, 0.1382], ["N", 0.1957, 0.3248, 0.6005], ["Mg", 0.7133, 0.6541, 0.4546], ["Mg", 0.0646, 0.1002, 0.0263], ["Sc", 0.0424, 0.2933, 0.5133], ["O", 0.3473, 0.114, 0.5504], ["O", 0.4904, 0.2611, 0.6838], ["Sc", 0.1144, 0.4858, 0.6697], ["N", 0.6603, 0.5061, 0.3583], ["Mg", 0.2834, 0.4987, 0.3581], ["O", 0.6061, 0.6598, 0.1035], ["O", 0.6887, 0.3577, 0.8216], ["Sc", 0.6081, 0.9302, 0.2499], ["Mg", 0.8317, 0.1244, 0.5651], ["O", 0.8711, 0.2463, 0.9083], ["O", 0.3072, 0.3251, 0.8262], ["O", 0.9432, 0.9914, 0.9868], ["O", 0.914, 0.3372, 0.3273], ["Mg", 0.3166, 0.968, 0.4558], ["Mg", 0.213, 0.7639, 0.6885], ["O", 0.1354, 0.6178, 0.3112], ["Mg", 0.0993, 0.9082, 0.1842], ["Sc", 0.2569, 0.1919, 0.7209], ["N", 0.83, 0.8078, 0.8114], ["N", 0.5807, 0.8397, 0.8764], ["N", 0.8722, 0.6989, 0.0537], ["O", 0.056, 0.27, 0.0748], ["Sc", 0.3892, 0.4261, 0.0482], ["O", 0.8806, 0.6051, 0.3326], ["Sc", 0.2845, 0.2412, 0.4392], ["O", 0.632, 0.0985, 0.8812], ["Sc", 0.9644, 0.7015, 0.2017], ["Mg", 0.5142, 0.4158, 0.3391], ["N", 0.3665, 0.836, 0.5828], ["Sc", 0.1553, 0.3511, 0.942], ["Sc", 0.6229, 0.3719, 0.6551], ["O", 0.0891, 0.754, 0.5584], ["O", 0.7462, 0.5868, 0.8696], ["Sc", 0.2137, 0.9883, 0.8634], ["O", 0.3846, 0.3833, 0.4559], ["Mg", 0.5797, 0.9794, 0.9929], ["Mg", 0.206, 0.7459, 0.4171], ["O", 0.0942, 0.8602, 0.8008], ["Mg", 0.3202, 0.5824, 0.8437], ["N", 0.5822, 0.9714, 0.6421], ["Mg", 0.4717, 0.21, 0.8568], ["O", 0.029, 0.0772, 0.2068], ["O", 0.0155, 0.4829, 0.5123], ["N", 0.2093, 0.9675, 0.0475], ["O", 0.1954, 0.9077, 0.3402], ["Sc", 0.0252, 0.4731, 0.3144], ["O", 0.85, 0.026, 0.7141], ["O", 0.3086, 0.1272, 0.2786], ["Sc", 0.2367, 0.7925, 0.0002], ["O", 0.7741, 0.1791, 0.1416], ["O", 0.6743, 0.7967, 0.36], ["O", 0.4686, 0.5485, 0.9298], ["N", 0.777, 0.4389, 0.0759], ["Sc", 0.9524, 0.1372, 0.7954], ["O", 0.7586, 0.0125, 0.3083], ["N", 0.4875, 0.0231, 0.1337], ["Mg", 0.9715, 0.6523, 0.49], ["O", 0.401, 0.5024, 0.2165], ["O", 0.5316, 0.2596, 0.2782], ["Sc", 0.5304, 0.1259, 0.5622], ["O", 0.3661, 0.0566, 0.8086], ["Sc", 0.1594, 0.2155, 0.2216], ["O", 0.4503, 0.858, 0.3246], ["Sc", 0.7026, 0.9589, 0.7749], ["O", 0.0947, 0.747, 0.0851], ["Sc", 0.4215, 0.6517, 0.5801], ["Sc", 0.7828, 0.3996, 0.4503], ["O", 0.715, 0.9129, 0.0884]]}, "run_times": ["r²SCAN and HSE06 on the channel's crystal in our DFT code (4 atoms): 11 s on 16 vCPUs (Intel Xeon).", "melt and quench of the insulator on the channel with PET-MAD, 10 runs (300 atoms): 1,088 to 1,897 s each on 16 vCPUs (AMD EPYC, Intel Xeon).", "r²SCAN relaxation of the stack in our DFT code, 10 runs (390 atoms): 374 to 1,175 s each on 16 vCPUs (AMD EPYC, Intel Xeon).", "melt, quench and vibrations of the glass with PET-MAD, on its energy's gradient, 6 runs (115 atoms): 2,660 to 3,699 s each on 4 vCPUs (AMD EPYC, Intel Xeon).", "r²SCAN relaxation of the glass in our DFT code, 6 runs (115 atoms): 99 to 549 s each on 16 vCPUs (AMD EPYC, Intel Xeon).", "levels of the glass in our DFT code, once with HSE06 and twice with dielectric-dependent PBE0, 6 runs (115 atoms): 257 to 575 s each on 16 vCPUs (AMD EPYC, Intel Xeon)."]}